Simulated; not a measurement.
{"formula": "C14H8Cl2N2O", "space_group": "P-1", "property": "Bader charges", "method": {"name": "r²SCAN+rVV10, with Bader's analysis of the density", "program": "our DFT code", "known_error": "In our tests on over 100 crystals, our DFT code's and VASP's mean charges of an element differed by 0.01 e in the median, and by about 0.3 e at most, in perchlorates, where our DFT code's match a calculation with all the electrons."}, "notes": ["Sites are numbered by element in the order of the structure's list, and are given only where an element's atoms differ by 0.05 e or more.", "A Bader charge is not an oxidation state: in a salt it's usually smaller, and in an alloy it also counts how the atoms share the space.", "Our own script averages the atoms' charges, and gives any maximum of the density on a bond between two like atoms of a non-metal or metalloid to those atoms.", "The remaining notes are on the crystal's structure and ground state.", "In a crystal of molecules, the gap in r²SCAN+rVV10 was typically 35 to 45% narrower than by G₀W₀ in our tests."], "values": {"mean_charges_e": {"C": 0.17, "H": 0.08, "O": -0.78, "N": -0.9, "Cl": -0.22}, "charges_of_unlike_sites_e": {"C1": 1.06, "C2": -0.01, "C3": 0.04, "C4": 0.02, "C5": 1.19, "C6": 0.07, "C7": 0.05, "C8": 0.06, "C9": 0.01, "C10": -0.03, "C11": -0.01, "C12": -0.04, "C13": -0.03, "C14": -0.01, "H1": 0.1, "H2": 0.09, "H3": 0.08, "H4": 0.04, "H5": 0.1, "H6": 0.1, "H7": 0.08, "H8": 0.07, "N1": -0.56, "N2": -1.24}, "mean_basin_volumes_Å3": {"C": 9.8, "H": 6.1, "O": 13.1, "N": 15.0, "Cl": 29.0}}, "structure": {"cell": {"a": 3.742, "b": 10.885, "c": 14.518, "alpha": 99.04, "beta": 91.76, "gamma": 99.21}, "sites": [["C", "2i", 0.0084, 0.3176, 0.1904], ["C", "2i", 0.0338, 0.8294, 0.6976], ["C", "2i", 0.0745, 0.7096, 0.7163], ["C", "2i", 0.1078, 0.8667, 0.6125], ["C", "2i", 0.1751, 0.2866, 0.0535], ["C", "2i", 0.1896, 0.6262, 0.6438], ["C", "2i", 0.2241, 0.7815, 0.5431], ["C", "2i", 0.2628, 0.6613, 0.5575], ["C", "2i", 0.3066, 0.2392, 0.9643], ["C", "2i", 0.3484, 0.1125, 0.9468], ["C", "2i", 0.3957, 0.3167, 0.8974], ["C", "2i", 0.4258, 0.859, 0.2026], ["C", "2i", 0.4815, 0.0635, 0.8635], ["C", "2i", 0.4681, 0.7328, 0.1857], ["H", "2i", 0.0574, 0.1061, 0.2471], ["H", "2i", 0.0755, 0.9599, 0.5999], ["H", "2i", 0.2746, 0.0541, 0.9992], ["H", "2i", 0.3128, 0.8968, 0.2668], ["H", "2i", 0.361, 0.4146, 0.9102], ["H", "2i", 0.3541, 0.5963, 0.5025], ["H", "2i", 0.3875, 0.6716, 0.2361], ["H", "2i", 0.5169, 0.9654, 0.8512], ["O", "2i", 0.0901, 0.4029, 0.0686], ["N", "2i", 0.0214, 0.5763, 0.8398], ["N", "2i", 0.1289, 0.2296, 0.1259], ["Cl", "2i", 0.2523, 0.4759, 0.6568], ["Cl", "2i", 0.3315, 0.8257, 0.4365]], "relaxed_in": "r²SCAN+rVV10", "starting_structure": "a measured one from the Crystallography Open Database"}, "ground_state": {"method": "r²SCAN+rVV10", "program": "our DFT code", "energy_above_hull_meV_per_atom": 368, "magnetic_order": "none"}, "run_times": {"this_property": ["Our DFT code, r²SCAN+rVV10 single point with Bader charges (54 atoms, 72 k-points): 45 s on 16 vCPUs (Intel Xeon)."]}}